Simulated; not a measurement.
{"formula": "Ta2O5", "space_group": "C2/c", "property": "point defect", "of": {"defect": "Zn on Ta's site"}, "method": {"name": "HSE06 supercell at one k-point, with the atoms relaxed from where r²SCAN left them after a search in PBEsol, and corrected for its size, with r²SCAN's changes of energy in a larger supercell of 168 atoms", "program": "VASP 6.6.1, with our DFT code for the band gap and the permittivities, and pydefect 0.10.1 for the correction", "known_error": "This sort of defect wasn't checked systematically, but donors' levels deeper than 0.1 eV were 0.3 eV from measured ones on average, and anion vacancies' 0.5 eV; those tests had no larger supercell and no relaxation in the hybrid. This method failed a later check on impurities of many sorts, though it would have passed without the cases in Ge. It missed 11 of 52 measured levels, and we allowed at most a fifth. With each missed one put at a band edge, it was off by 17% of the gap on average, and a guess of mid-gap by 24%. That leaves out 54 more, which it hadn't settled or hadn't been run for. Of the 33 in hosts other than Ge it missed 2, and was off by 9%, against that guess's 24%."}, "notes": ["Charges from +3 to −3 were calculated, in a supercell of 70 atoms whose images lie 9.7 Å apart. There, at one mean-value k-point, away from Γ, VASP relaxed 87 defect structures with PBEsol, and then, with r²SCAN, the best at each charge that the defect held. A relaxation stops, often at its first step in the second functional, once it is predicted to gain under 4 meV more in the first or 8 meV in the second, and that gain is counted. One that runs out of steps may have up to 50 meV left. The size correction (after Kumagai and Oba) uses a static permittivity of 20 to 47 by axis.", "This Zn has no valence electron left to give once the defect's charge is −3, so at +1 the further holes are on the host's atoms. Only the nearest neighbours are listed, so longer bonds may be left out.", "In such a compound of Ta, HSE06's gap may be too wide as well as too narrow, and the levels' depths err with it.", "The remaining notes are on the crystal's structure and ground state.", "In a wide-gap oxide of Ti, V, Nb, Ta, Mo or W, the gap in r²SCAN is typically 0 to 15% below the measured edge of absorption, by our tests."], "values": {"host_band_gap_eV": 4.7, "stable_charges": [2, 1, -3], "further_charges_may_be_stable": true, "transition_levels": [{"charges": "+2/+1", "above_valence_band_eV": 1.29, "below_conduction_band_eV": 3.41}, {"charges": "+1/-3", "above_valence_band_eV": 1.63, "below_conduction_band_eV": 3.07}]}, "structure": {"cell": {"a": 12.82, "b": 4.867, "c": 5.534, "beta": 103.83}, "sites": [["Ta", "8f", 0.1403, 0.2463, 0.2653], ["O", "4e", 0, 0.1032, 0.25], ["O", "8f", 0.1103, 0.4452, 0.975], ["O", "8f", 0.2049, 0.0707, 0.6276]], "relaxed_in": "r²SCAN", "starting_structure": "a calculated one from the Open Quantum Materials Database"}, "ground_state": {"method": "r²SCAN", "program": "our DFT code", "energy_above_hull_meV_per_atom": 0, "magnetic_order": "none"}, "notes_on_the_results": {"notes": ["VASP then relaxed the perfect cell and eight of the defect's structures in HSE06, on the same lattice. The perfect cell's atoms moved by up to 0.04 Å, which gained 0.08 eV, and the defect's structures were given the same moves beforehand. The valence-band top is the perfect cell's highest level, moved by r²SCAN's step from its k-point to the true top. The gap of 4.70 eV is HSE06's by our DFT code on r²SCAN's structure, plus the 0.01 eV by which relaxing widened it at the cell's k-point. These values leave out spin–orbit coupling, which narrows the ground state's gap by 0.04 eV.", "With r²SCAN, VASP also relaxed the states that are stable or nearly so in a larger supercell, of 168 atoms whose images lie 12.8 Å apart, and corrected them likewise. That changed their energies by +0.35 eV at +3, +0.26 eV at +2, +0.11 eV at +1, +0.06 eV at 0, +0.03 eV at −1, +0.11 eV at −2 and +0.20 eV at −3. HSE06 wasn't run in that cell, and its energies at those charges are given the same changes. A still larger cell might move a level by up to as much again, either way.", "As the Fermi level rises through the gap, the defect's charge goes from +2 to +1, then −3. (+2/+1) lies 1.29 eV above the valence-band top and 3.41 eV below the conduction-band bottom. (+1/−3) lies 1.63 eV above the valence-band top and 3.07 eV below the conduction-band bottom. It takes more than one electron at once (negative U), and there the charge 0 lies 0.06 eV higher, −1 lies 0.40 eV higher and −2 lies 0.08 eV higher.", "Counting from the valence-band top, the study from r²SCAN's energies, in HSE06's gap of 4.69 eV on r²SCAN's structure, has (+3/+2) at 0.24 eV; (+2/+1) at 1.29 eV; (+1/−3) at 1.49 eV.", "At a charge of −3, it has 6 O at 1.95 to 2.28 Å, where Ta had 6 O at 1.83 to 2.15 Å. At a charge of +1, it has 4 O at 1.83 to 2.23 Å, where Ta had 6 O at 1.83 to 2.15 Å (of which 2 O are now 2.89 to 3.01 Å away), and lies 1.2 Å off the site, and one O atom has moved 1.8 Å off its site, and two O have formed a bond of 1.40 Å. At a charge of +2, with one unpaired electron and 89% of the atoms' spin on two O, it has 4 O at 1.83 to 2.07 Å, where Ta had 6 O at 1.83 to 2.15 Å (of which 3 O are now 2.53 to 3.21 Å away), and lies 1.5 Å off the site, and one O atom has moved 1.8 Å off its site, and two O have formed a bond of 1.29 Å.", "At a charge of −1 it can rearrange, but the best such structure that was found misses being stable by 0.40 eV where it comes nearest: it has 5 O at 1.91 to 2.31 Å, where Ta had 6 O at 1.83 to 2.15 Å (of which 1 O is now 2.35 Å away), and lies 0.3 Å off the site, and one O atom has moved 0.7 Å off its site, and two O have formed a bond of 1.47 Å.", "The defect's own relaxation in HSE06 gained 0.23 eV at +3, 0.06 eV at +2, 0.04 eV at +1, 0.03 eV at 0, 0.04 eV at −1, 0.04 eV at −2 and 0.02 eV at −3.", "The following capture's numbers are only for information, and aren't settled, since one of its two states isn't counted as stable. At a charge of +1 the defect can capture an electron from the conduction-band bottom, which frees 3.01 eV. Its luminescence isn't settled, since with the atoms held the charge of 0 didn't stay on the defect, so these numbers are only for information. The atoms then move, by 7.2 amu^½ Å in mass-weighted distance, and give 2.96 eV to phonons, so the emission peaks at 0.05 eV. Of that relaxation, 0.20 eV is the correction for the cell's size, mostly for the ions' polarisation beyond it. The motion and its forces are only those within the cell. By the forces that set off that motion, the phonons' mean energy is 15 meV, and so the Huang–Rhys factor is 199. That makes the band 0.49 eV wide at half its height in the cold, and 0.93 eV at 300 K. The two states' parabolas cross 0.00 eV up, which is the classical barrier to capture without light. Any error in HSE06's gap passes into these energies. This capture is at the level (+1/0), 1.70 eV above the valence-band top and 3.01 eV below the conduction-band bottom. That isn't among the levels above, since the state at a charge of 0 misses being stable by 0.06 eV where it comes nearest. In that state, with one unpaired electron and 93% of the atoms' spin on two O, it has 4 O at 1.88 to 2.06 Å, where Ta had 6 O at 1.83 to 2.15 Å (of which 2 O are now 2.71 to 2.82 Å away), and lies 0.8 Å off the site, and one O atom has moved 1.5 Å off its site, and two O have formed a bond of 1.30 Å.", "The functionals r²SCAN and HSE06 agree that this defect can turn positive (a donor level) or negative (an acceptor level), but not on its charges: in r²SCAN it is stable at a charge of +3, +2, +1 and −3; in HSE06 at +2, +1 and −3. A level counts here however deep it is, and needn't dope the crystal. Further charges may be stable in each. Of the levels that can be compared, (+1/−3) differs most: r²SCAN and HSE06 put it 32% and 35% of the way up their gaps, and differ by 3% of the gap. These results aren't independent: the hybrid starts from r²SCAN's structures and spins and tries no other charge, and r²SCAN takes HSE06's band edges. The defect wasn't calculated in DD-RSH-CAM.", "Across a series of dopants on Ta's site in this crystal, r²SCAN, HSE06 and DD-RSH-CAM mostly agree on the trend of the levels that all three give as values. Among 12 dopants, 37 pairs of those levels have the same charges and lie at least 5% of the gap apart in some functional, and all three put 31 of these pairs in the same order. That leaves out any level that one of them doesn't settle, on which they may agree less. On whether a dopant can turn positive, negative, both or neither anywhere in the gap, they agree for 11 of the 12 whose stable charges all three give."]}, "run_times": {"this_property": ["Our DFT code, r²SCAN single point (14 atoms, 60 k-points): 4 s on 4 vCPUs (AMD EPYC).", "Our DFT code, HSE06 single point with band energies (14 atoms, 36 k-points, bands at 7 k-points): 61 s on 16 vCPUs (AMD EPYC).", "Our DFT code, r²SCAN single point with band energies (14 atoms, 120 k-points, bands at 4 k-points): 8 s on 4 vCPUs (AMD EPYC).", "Our DFT code, r²SCAN DFPT Γ-point phonons, permittivity and Born charges with their ground state (14 atoms, 60 k-points, further k-points of its own for the field's response): 23 s on 16 vCPUs (AMD EPYC).", "pydefect, finite-size charge corrections, 113 runs: 1 to 4 s each on 4 vCPUs, summing to 4.5 min.", "Its runs, timed or not, include those on the perfect crystal, and the semilocal search for the defect's structures."]}}